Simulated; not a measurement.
{"formula": "YbPdPb", "space_group": "P-62m", "property": "surface energy and work function", "of": {"face": "(1 0 -1 0)", "terminations": ["YbPdPb, with Pb at 1.86 Å beneath it as cut", "Pb, with Pd at 0.42 Å beneath it as cut"]}, "method": {"name": "r²SCAN on a slab", "program": "dft", "known_error": "In our r²SCAN tests, work functions were 0.2 eV too low on average and up to 0.7 (37 faces of 16 crystals), and five elements' mean surface energies within 21% of measurement; compounds' are untested."}, "notes": ["The surface stress is rough: in our test on one face of a metal, it went from 0.8 to 1.9 N/m with the mesh and the thickness.", "The slab's two sides differ, so its energy and stress are their means, and any pair of numbers is in the order of the terminations.", "The slab is bare and stoichiometric. A learned potential (PET-OMat) chose its cut and starting positions, from which r²SCAN relaxed it, with its middle held. A reconstruction may have been missed, and no other thickness was tried.", "The values leave out spin–orbit coupling.", "The remaining notes are on the crystal's structure and ground state.", "r²SCAN binds trivalent Yb too weakly, by about 0.6 eV for each Yb atom beyond its usual error, and divalent YbCl₂ by 0.4, in our tests against measurement. It also puts Yb's filled 4f levels too high, which narrows the gap of a compound of divalent Yb or closes it."], "caution": "The crystal's structure or ground state is in some doubt; see the notes after the results.", "structure": {"cell": {"a": 7.887, "c": 3.788}, "sites": [["Yb", "3f", 0.3979, 0, 0], ["Pd", "1a", 0, 0, 0], ["Pd", "2d", "1/3", "2/3", 0.5], ["Pb", "3g", 0.7282, 0, 0.5]], "relaxed_in": "r²SCAN", "starting_structure": "a calculated one from the Materials Project", "slab": {"atoms": 18, "thickness_A": 13.7, "surface_cell": {"a": 3.79, "b": 7.89, "gamma": 90.0}}}, "values": {"mean_surface_energy_J_per_m2": 0.97, "work_function_eV": [3.77, 4.22], "mean_tensile_surface_stress_averaged_over_directions_N_per_m": 0.9, "outer_atoms_move_out_from_slab_middle_A": [{"Yb": -0.22, "Pd": -0.25, "Pb": 0.28}, {"Pb": 0.17}]}, "ground_state": {"method": "r²SCAN", "program": "dft", "energy_above_hull_meV_per_atom": 0, "magnetic_order": "none"}, "notes_on_the_results": {"notes": ["The cut breaks 13.4 Yb–Pb (3.36 Å), 10.0 Pd–Pb (2.86 to 2.90 Å) and 10.0 Yb–Pd (3.07 to 3.14 Å) bonds per nm², for the two new faces together.", "Another cut of this face gives 0.96 J/m².", "The remaining notes are on the crystal's structure and ground state.", "Learned potentials relaxed some other structures of this formula and put them higher, and DFT didn't calculate them, so one may still be lower.", "Spin–orbit coupling takes the ground state's density of states at the Fermi level from 1.00 to 2.64 per eV per atom. So large a change may come from a sharp peak, and is then unreliable."]}, "run_times": {"this_property": ["The learned potential PET-OMat, first guess at the structure, which DFT may not use (9 atoms): 13 s on 4 vCPUs (AMD EPYC).", "The learned potential PET-OMat, screening and relaxations of candidate slabs, 3 runs (at most 112 atoms): from 41 s (1 face) to 3.4 min (10 faces) on 16 vCPUs, summing to 5.2 min.", "r²SCAN relaxation in a fixed cell, 6 runs (cell with vacuum): from 36 s (18 atoms, 50 k-points, 5 steps) to 8.2 min (72 atoms, 15 k-points, 7 steps) on 16 vCPUs, summing to 14 min.", "r²SCAN single point, 8 runs: from 37 s (18 atoms, 105 k-points, cell with vacuum) to 6.3 min (72 atoms, 28 k-points, cell with vacuum) on 16 vCPUs (AMD EPYC), summing to 16 min.", "r²SCAN single point, 3 runs (9 atoms): from 2.1 min (1,020 k-points) to 2.5 min (1,176 k-points) on 4 vCPUs (AMD EPYC), summing to 6.7 min.", "Together these used 9.7 vCPU-hours.", "These runs were for 6 cuts of its faces together."]}}